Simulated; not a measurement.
{"formula": "Sc3IrGa3Si2", "space_group": "P-62m", "property": "Mössbauer parameters", "of": {"nucleus": "193Ir"}, "method": {"name": "r²SCAN", "program": "dft", "known_error": "These runs use's own PAW data, which differ from the ground state's."}, "notes": ["Spin–orbit coupling is left out, which can move the gradients at and beside Ir. In our tests it moved some heavy elements' by next to nothing, and Bi's in Bi₂Se₃ by over half."], "values": {"sites": {"Ir": {"isomer_shift_mm_per_s": 0.45, "quadrupole_splitting_mm_per_s": 0.9, "Vzz_1e21_V_per_m2": 5.81, "asymmetry": 0, "Vzz_axis": "along c"}}}, "structure": {"cell": {"a": 6.591, "c": 4.04}, "sites": [["Sc", "3f", 0.4159, 0, 0], ["Ir", "1a", 0, 0, 0], ["Ga", "3g", 0.7548, 0, 0.5], ["Si", "2d", "1/3", "2/3", 0.5]], "relaxed_in": "r²SCAN", "starting_structure": "a calculated one from the Alexandria database"}, "ground_state": {"method": "r²SCAN", "program": "dft", "energy_above_hull_meV_per_atom": 9, "magnetic_order": "none"}, "notes_on_the_results": {"notes": ["The parameters are for atoms at rest. Velocities are for the γ ray of 73 keV. The splitting has the sign of eQVzz, for the ground level's tabulated quadrupole moment Q of +751 mb (Stone, IAEA, INDC(NDS)-0833, 2021).", "By Löwdin's projections in the DFT code, Ir's d orbitals hold 8.10 electrons, and dxy + dx²−y² − (dxz + dyz)/2 − dz² is +0.14, with z along the axis of Vzz. These counts move charge from anions to cations, so they compare only between sites with like neighbours, and to about 0.03 electron. A positive imbalance makes Vzz more positive, but uneven p orbitals, which aren't counted, often outweigh it.", "The isomer shift is against Ir metal, from the density at the nucleus by a straight line that is fitted to the measured shifts of 7 sites. So few sites make the known error itself unsure, and five of them are complex ions, which we calculated in salts of our own choice."]}, "run_times": {"this_property": ["r²SCAN single point with electric field gradients (9 atoms, 3,380 k-points): 2.4 min on 4 vCPUs (Intel Xeon).", "r²SCAN single point with electric field gradients on a coarser k-mesh as a check (9 atoms, 1,600 k-points): 26 s on 4 vCPUs (Intel Xeon).", "r²SCAN single point (9 atoms, 768 k-points): 28 s on 4 vCPUs (AMD EPYC).", "Together these used 13 vCPU-minutes."]}}